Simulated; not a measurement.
{"formula": "AgCoInF6", "space_group": "P-31c", "property": "Bader charges", "method": {"name": "r²SCAN+U (U = 2.3 eV on Co), with Bader's analysis of the density", "program": "our DFT code", "known_error": "In our tests on over 100 crystals, our DFT code's and VASP's mean charges of an element differed by 0.01 e in the median, and by about 0.3 e at most, in perchlorates, where our DFT code's match a calculation with all the electrons."}, "notes": ["A Bader charge is not an oxidation state: in a salt it's usually smaller, and in an alloy it also counts how the atoms share the space.", "Our own script averages the atoms' charges, and gives any maximum of the density on a bond between two like atoms of a non-metal or metalloid to those atoms.", "The remaining notes are on the crystal's structure and ground state.", "In our tests on five chlorides and bromides, the gap in r²SCAN with a U was up to 1.5 eV too narrow. We have tested no fluoride, whose gap may be several eV too narrow.", "r²SCAN+U can choose the wrong magnetic order, or give one to a crystal that really has none."], "caution": "The crystal's structure or ground state is in some doubt; see the notes after the results.", "values": {"mean_charges_e": {"Ag": 0.83, "Co": 1.54, "In": 2.18, "F": -0.76}, "mean_basin_volumes_Å3": {"Ag": 20.4, "Co": 9.4, "In": 11.5, "F": 15.1}}, "structure": {"cell": {"a": 5.545, "c": 9.928}, "sites": [["Ag", "2b", 0, 0, 0], ["Co", "2c", "1/3", "2/3", 0.25], ["In", "2d", "2/3", "1/3", 0.25], ["F", "12i", 0.0051, 0.3668, 0.1417]], "relaxed_in": "r²SCAN+U (U = 2.3 eV on Co)", "starting_structure": "a calculated one from the Alexandria database"}, "ground_state": {"method": "r²SCAN+U", "program": "our DFT code", "energy_above_hull_meV_per_atom": 43, "magnetic_order": "ferromagnetic", "kind_of_order_is_decided_in_this_method": false}, "notes_on_the_results": {"notes": ["The remaining notes are on the crystal's structure and ground state.", "The magnetic order is undecided, since the lowest states are too close to rank with confidence."]}, "run_times": {"this_property": ["Our DFT code, r²SCAN+U single point with Bader charges (18 atoms, 196 k-points, spin-polarised): 40 s on 16 vCPUs (AMD EPYC)."]}}